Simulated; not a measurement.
{"formula": "HfP", "space_group": "P6_3/mmc", "property": "Seebeck coefficient against doping and temperature", "of": {"carriers": "holes"}, "method": {"name": "Boltzmann equation at a constant relaxation time, on HSE06's bands with spin–orbit coupling, as our own script fitted them to its levels and r²SCAN's", "program": "The DFT code and BoltzTraP2 26.3.1", "known_error": "In our tests on five undoped semimetals at 300 K, it had the wrong sign in two, and missed the measured coefficients by 8 to 79 μV/K, while it gave another, Fe₂VAl, a false gap of about 1 eV. In later tests with the DFT code on ScAs and WSi₂, whose bands overlap by over 1 eV, it had the right signs, and missed their small coefficients by up to 7 μV/K. Our only test on a doped crystal whose bands overlap by over 0.1 eV in r²SCAN was Cu₃SbSe₄, which is really a semiconductor, and there it missed measured coefficients by up to 370 μV/K."}, "notes": ["Each mass is that of one parabolic band with as many holes and the same conductivity or Seebeck coefficient. Those are of the holes alone, and count the undoped crystal's own among them.", "The values without an axis are for grains of all orientations side by side.", "While one sign of carrier conducts, the coefficient depends on how the relaxation time changes with energy, and not on its length. The second set of values has scattering in proportion to the density of states, which in doped crystals missed measurements by more, nearly always falling short, and sometimes had the wrong sign. Among undoped semimetals it had the measured sign in CoSi, NbP, NbAs, TaAs and ScAs, but on r²SCAN's bands not in Fe₂VAl.", "Doping only moves the Fermi level in the static crystal's bands, which is crude at 10²¹ per cm³. Phonon drag and polarons are left out, and whether the crystal can be so doped or so heated isn't calculated."], "caution": "Some of these results are doubtful; see the notes after them.", "structure": {"cell": {"a": 3.665, "c": 12.348}, "sites": [["Hf", "4f", "1/3", "2/3", 0.6163], ["P", "2a", 0, 0, 0], ["P", "2c", "1/3", "2/3", 0.25]], "relaxed_in": "r²SCAN", "starting_structure": "a calculated one from the Materials Project"}, "values": {"seebeck_coefficient_microvolt_per_K": null}, "ground_state": {"method": "r²SCAN", "program": "dft", "energy_above_hull_meV_per_atom": 0, "magnetic_order": "none"}, "notes_on_the_results": {"notes": ["The fit to HSE06's levels misses by more than our check allows. So the figures are only a guide, and aren't counted as this crystal's values.", "The bands are r²SCAN's, corrected by a fit to HSE06's own levels at 64 k-points. Near the edges the fit misses a point that is left out of it by about 57 meV, on average.", "The bands have an overlap of 1.08 eV, against an overlap of 1.04 eV in r²SCAN with spin–orbit coupling. A narrow gap or an overlap can change much with the method, and these results with it.", "Within 0.3 eV of their top, the valence bands have maxima at a point near k = (0.33, 0.33, 0.22) (4 valleys). Here k is in the reciprocal axes of the conventional cell. Valleys with a barrier of under 15 meV between them count as one.", "BoltzTraP2 interpolated the bands from 656 k-points that symmetry leaves distinct, and misses further points in and around the overlap by about 8 meV.", "If the real crystal has a gap, even HSE06 may leave it too narrow or closed, since the structure was relaxed without one, which can move the bonds that set it.", "The undoped crystal's own electrons and holes change the coefficient by 10 μV/K or more up to 10²¹ per cm³ at 300 K, up to 10²¹ at 600 K and up to 10²¹ at 900 K, and the second set's often at heavier doping and lower temperature too. Those values, of which some even have their sign reversed, hang on the overlap, and on giving electrons and holes the same relaxation time.", "The undoped values hang on the overlap, and the coefficient above all on the assumption that electrons and holes have the same relaxation time.", "No doping that was calculated gives the coefficient the carriers' own sign, so they have no power factor."]}, "run_times": {"this_property": ["r²SCAN+SOC single point with band energies, 12 runs (8 atoms, 484 k-points): from 14 s (bands at 10 k-points) to 29 s (bands at 76 k-points) on 16 vCPUs (AMD EPYC), summing to 4.8 min.", "Gaussian-process model of a hybrid's correction to the bands, 5 runs: 2 s each on 4 vCPUs (AMD EPYC), summing to 10 s.", "HSE06+SOC single point with band energies, 5 runs (8 atoms, 50 k-points, light settings): from 6.8 min (bands at 9 k-points) to 8.7 min (bands at 12 k-points) on 16 vCPUs (AMD EPYC), summing to 37 min.", "BoltzTraP2, band interpolation and Boltzmann transport (8 atoms, 14 bands, 656 irreducible k-points): 26 s on 4 vCPUs (AMD EPYC).", "BoltzTraP2, band interpolation and search for valleys (8 atoms, 14 bands, 656 irreducible k-points): 22 s on 4 vCPUs (AMD EPYC).", "Together these used 11 vCPU-hours."]}}